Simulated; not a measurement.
{"formula": "Pd6AuZn2", "space_group": "P4_2/mnm", "property": "Mössbauer parameters", "of": {"nucleus": "197Au"}, "method": {"name": "r²SCAN", "program": "dft", "known_error": "Those of linear gold(I) were 11 to 38% too small, and those of square-planar gold(III) up to 1.9 mm/s off, most of all where the measured one is near zero."}, "notes": ["Spin–orbit coupling is left out, which can move the gradients at and beside Au. In our tests it moved some heavy elements' by next to nothing, and Bi's in Bi₂Se₃ by over half."], "values": {"sites": {"Au": {"isomer_shift_mm_per_s": null, "quadrupole_splitting_mm_per_s": -1.05, "Vzz_1e21_V_per_m2": -9.93, "asymmetry": 0.11, "Vzz_axis": "at right angles to c"}}}, "structure": {"cell": {"a": 8.207, "c": 3.972}, "sites": [["Pd", "4f", 0.3371, 0.3371, 0], ["Pd", "8i", 0.0023, 0.3331, 0], ["Au", "2a", 0, 0, 0], ["Zn", "4g", 0.3245, 0.6755, 0]], "relaxed_in": "r²SCAN", "starting_structure": "a calculated one from the Alexandria database"}, "ground_state": {"method": "r²SCAN", "program": "dft", "energy_above_hull_meV_per_atom": 24, "magnetic_order": "none"}, "notes_on_the_results": {"notes": ["The parameters are for atoms at rest. Velocities are for the γ ray of 77.3 keV. The splitting has the sign of eQVzz, for the ground level's tabulated quadrupole moment Q of +547 mb (Stone, IAEA, INDC(NDS)-0833, 2021).", "At Au the isomer shift comes out as +1.62 mm/s.", "By Löwdin's projections in the DFT code, Au's d orbitals hold 9.74 electrons, and dxy + dx²−y² − (dxz + dyz)/2 − dz² is +0.01, with z along the axis of Vzz. These counts move charge from anions to cations, so they compare only between sites with like neighbours, and to about 0.03 electron. A positive imbalance makes Vzz more positive, but uneven p orbitals, which aren't counted, often outweigh it.", "The isomer shift is against a source in Pt, from the density at the nucleus by a straight line that is fitted to the measured shifts of 12 sites. It misses those by nearly a fifth of their range, so the shift isn't given as a value."]}, "run_times": {"this_property": ["r²SCAN single point with electric field gradients (18 atoms, 704 k-points): 69 s on 4 vCPUs (Intel Xeon).", "r²SCAN single point with electric field gradients on a coarser k-mesh as a check (18 atoms, 350 k-points): 63 s on 4 vCPUs (Intel Xeon).", "r²SCAN single point (18 atoms, 350 k-points): 20 s on 16 vCPUs (AMD EPYC).", "Together these used 14 vCPU-minutes."]}}